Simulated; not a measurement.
{"formula": "La5RuPt2", "space_group": "C2/m", "property": "orbital make-up of the electronic states", "method": {"name": "r²SCAN, with Löwdin's projections of the states", "program": "our DFT code", "known_error": "In our tests on 61 crystals, our DFT code and VASP agreed within 0.05 eV on a centre and 1 point on a share nine times in ten, but another choice of orbitals often changes a share by 10 to 60% of itself, and typically moves a centre by 0.1 eV, or by 0.3 for an early metal's d and 0.7 for a metal's p."}, "notes": ["Our DFT code projects the states on free atoms' orbitals, made orthogonal by Löwdin's method, and our own script averages over energy, so counts and shares are approximate.", "A shell's centre is the mean energy of the middle 80% of its filled states, over all its element's atoms, and its marks are the means around their 10% and 90% points. Its count includes its share of the bonds, so a formally empty shell has one too.", "Energies are from the Fermi level, and states are counted down to −12 eV, or −17 for La 5d. A shell may have gaps between its marks, so its centre is a mean and needn't be a level. Weight in a distant band can pull a mark far out, and the centre too.", "Densities of states are of both spins, and are converged to about 5%, except beside narrow peaks and in dips. Those at the Fermi level are averaged over about 0.1 eV, so beside a steep edge they take in its tail.", "The rest of the states lies in shells that aren't named, such as most elements' outer s, or in no orbital, as between the atoms. Most metals' empty p shells aren't projected on, so their neighbours' counts and shares take in part of that weight.", "The d shell of La is wide enough to take in part of the neighbours' states, so its weight in the filled states and at the Fermi level can be too high.", "The f shell of La is empty in the free atom, so its count is mixed in from other states, and its weight in the filled states and at the Fermi level depends much on the projection.", "These states are calculated without spin–orbit coupling, which would split Pt 5d."], "caution": "The crystal's structure or ground state is in some doubt; see the notes after the results.", "values": {"filled_shells": {"La 5d": {"electrons_per_atom": 2.0, "centre_eV": -2.06, "lower_mark_eV": -4.2, "upper_mark_eV": -0.3}, "La 4f": {"electrons_per_atom": 0.2, "centre_eV": -2.13, "lower_mark_eV": -3.9, "upper_mark_eV": -0.3}, "Ru 4d": {"electrons_per_atom": 7.4, "centre_eV": -2.06, "lower_mark_eV": -2.5, "upper_mark_eV": -1.4}, "Pt 5d": {"electrons_per_atom": 8.9, "centre_eV": -3.79, "lower_mark_eV": -4.2, "upper_mark_eV": -3.2}}, "states_at_the_fermi_level_per_eV_per_atom": 0.73, "mean_states_per_eV_per_atom_in_ranges_from_the_fermi_level": {"−1.5 to 0 eV": 0.61, "−0.3 to 0 eV": 0.72, "0 to 0.3 eV": 0.73, "0 to 1.5 eV": 1.34}, "shares_at_the_fermi_level_percent": {"La 5d": 65, "La 4f": 7, "Ru 4d": 4, "Pt 5d": 2, "the rest": 22}, "states_at_the_fermi_level_per_eV_per_atom_of_its_element": {"La 5d": 0.76, "La 4f": 0.08, "Ru 4d": 0.2, "Pt 5d": 0.06}}, "structure": {"cell": {"a": 13.139, "b": 5.901, "c": 9.209, "beta": 133.28}, "sites": [["La", "2a", 0, 0, 0], ["La", "4i", 0.2224, 0, 0.6258], ["La", "4i", 0.4156, 0, 0.2084], ["Ru", "2b", 0, 0.5, 0], ["Pt", "4i", 0.3019, 0, 0.391]], "relaxed_in": "r²SCAN", "starting_structure": "a calculated one from the Alexandria database"}, "ground_state": {"method": "r²SCAN", "program": "our DFT code", "energy_above_hull_meV_per_atom": 56, "magnetic_order": "none"}, "notes_on_the_results": {"notes": ["Within 1.5 eV of the Fermi level the density of states, per eV and atom and averaged over about 0.1 eV, is highest (1.73) at +0.90 eV. Within 1.5 eV of the Fermi level it is lowest (0.43) at −1.45 eV.", "The remaining notes are on the crystal's structure and ground state.", "The crystal lies 56 meV per atom above another structure of this formula, one built by analogy with a form of La₅RuSb₂, in space group Pnma."]}, "run_times": {"this_property": ["Our DFT code, r²SCAN single point with density of states (8 atoms, 7×7×7 k-mesh, 13×13×13 k-mesh for the density of states): 51 s on 16 vCPUs (AMD EPYC)."]}}